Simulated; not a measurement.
{"formula": "K4HgP2", "space_group": "R-3m", "property": "orbital make-up of the electronic states", "method": {"name": "r²SCAN+rVV10, with Löwdin's projections of the states", "program": "our DFT code", "known_error": "In our tests on 61 crystals, our DFT code and VASP agreed within 0.05 eV on a centre and 1 point on a share nine times in ten, but another choice of orbitals often changes a share by 10 to 60% of itself, and typically moves a centre by 0.1 eV, or by 0.3 for an early metal's d and 0.7 for a metal's p."}, "notes": ["Our DFT code projects the states on free atoms' orbitals, made orthogonal by Löwdin's method, and our own script averages over energy, so counts and shares are approximate.", "A shell's centre is the mean energy of the middle 80% of its filled states, over all its element's atoms, and its marks are the means around their 10% and 90% points. Its count includes its share of the bonds, so a formally empty shell has one too.", "Energies are from the valence-band top, and states are counted down to −17 eV. A shell may have gaps between its marks, so its centre is a mean and needn't be a level. Weight in a distant band can pull a mark far out, and the centre too.", "The shares of the highest filled and the lowest empty state are means over any states that are degenerate with them. Those within 0.3 eV can differ, since a flatter band nearby can outweigh that state.", "These states are calculated without spin–orbit coupling, which would split Hg 5d.", "The remaining notes are on the crystal's structure and ground state.", "The gap in r²SCAN+rVV10 is typically 20 to 30% too narrow, by our tests."], "caution": "Some of these results are doubtful; see the notes after them.", "structure": {"cell": {"a": 5.606, "c": 26.972}, "sites": [["K", "6c", 0, 0, 0.2072], ["K", "6c", 0, 0, 0.3893], ["Hg", "3a", 0, 0, 0], ["P", "6c", 0, 0, 0.0885]], "relaxed_in": "r²SCAN+rVV10", "starting_structure": "a measured one from the Crystallography Open Database"}, "values": {"filled_shells": {"K 3p": {"electrons_per_atom": 6.0, "centre_eV": -14.42, "lower_mark_eV": -14.6, "upper_mark_eV": -14.2}, "Hg 5d": {"electrons_per_atom": 9.9, "centre_eV": -7.08, "lower_mark_eV": -8.0, "upper_mark_eV": -6.7}, "P 3p": {"electrons_per_atom": 4.6, "centre_eV": -0.88, "lower_mark_eV": -3.0, "upper_mark_eV": -0.1}}, "shares_within_0.3_eV_of_the_valence_band_top_percent": {"P 3p": 90, "Hg 5d": 3, "the rest": 7}, "shares_within_0.3_eV_of_the_conduction_band_bottom_percent": {"P 3p": 12, "Hg 5d": 3, "the rest": 86}, "shares_of_the_highest_filled_state_percent": {"P 3p": 93, "Hg 5d": 3, "the rest": 5}, "shares_of_the_lowest_empty_state_percent": {"P 3p": 6, "Hg 5d": 3, "the rest": 91}}, "ground_state": {"method": "r²SCAN+rVV10", "program": "our DFT code", "energy_above_hull_meV_per_atom": 0, "magnetic_order": "none"}, "notes_on_the_results": {"notes": ["The highest energy at which K 3p holds most of the states is −14.18 eV, and the next band begins 3.95 eV above that.", "The rest of the states lies in shells that aren't named, such as most elements' outer s, or in no orbital, as between the atoms. At the conduction-band bottom it is so large that the named shells are a poor description. Most metals' empty p shells aren't projected on, so their neighbours' counts and shares take in part of that weight."]}, "run_times": {"this_property": ["Our DFT code, r²SCAN+rVV10 single point with density of states (7 atoms, 6×6×6 k-mesh, 12×12×12 k-mesh for the density of states): 16 s on 16 vCPUs (AMD EPYC)."]}}